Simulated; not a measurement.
{"formula": "Fe2Pd5Au2", "space_group": "C2/m", "property": "magnetic ground state among collinear orders", "method": {"name": "r²SCAN", "program": "dft", "known_error": "On metals of V to Ni other than oxides and halides in our tests, it told rightly whether a magnet has a net moment or is an antiferromagnet in 82 of 96, made strong magnets' net moments 14% too large on average, and gave moments to 13 of 22 that have no magnetic order. Its competing phases and elements may have used any of our builds. Put on one zero, their energies agreed within 0.13 meV per atom in nine of ten, but about one magnetic run in fifty ended in another state."}, "notes": ["The moments are spins alone, and a site's is that within a sphere whose radius is about 0.4 of its atom's shortest bond.", "A label such as Pd1 counts that element's sites, in the structure's order.", "The values with spin–orbit coupling rest on a further run, with no atom moved and the spins started along c. All the others leave it out.", "Moments that are too large can reverse the polarisation's sign, as they do in iron.", "r²SCAN puts the magnetic metals Cr, Fe and Co too low in energy beside many of their compounds, so one that has been made can seem unstable, most of all where that element is among its competing phases.", "In our tests r²SCAN made most magnetic metals' net moments too large, a few by over half. A weak moment can be several times too large, and even a large one may not be real."], "caution": "Some of these results are doubtful; see the notes after them.", "structure": {"cell": {"a": 11.939, "b": 3.82, "c": 6.249, "beta": 108.32}, "sites": [["Fe", "4i", 0.1242, 0, 0.6831], ["Pd", "2a", 0, 0, 0], ["Pd", "4i", 0.2255, 0, 0.3343], ["Pd", "4i", 0.3344, 0, 0.0063], ["Au", "4i", 0.4461, 0, 0.6617]], "relaxed_in": "r²SCAN", "starting_structure": "a calculated one from the Alexandria database"}, "values": {"magnetic_order": "ferromagnetic", "kind_of_order_is_decided_in_this_method": true, "net_moment_μB_per_formula_unit": 8.04, "magnetisation_T": 0.69, "site_moments_μB": {"Fe": 3.49, "Pd1": 0.2, "Pd2": 0.22, "Pd3": 0.3, "Au": 0.06}, "spin_polarisation_at_fermi_level_percent": -56, "with_spin_orbit": {"sizes_of_spin_moments_μB": {"Fe": 3.49, "Pd": 0.25}, "net_spin_moment_μB_per_formula_unit": 8.06}, "without_it_on_the_same_k_points": {"sizes_of_spin_moments_μB": {"Fe": 3.49, "Pd": 0.25}, "net_spin_moment_μB_per_formula_unit": 8.08}, "list_of_orders": [{"order": "parallel spins", "energy_meV_per_magnetic_atom": 0}, {"order": "spins opposed in none of the Fe–Fe pairs at 3.13 Å, none at 4.57 Å and half at 4.71 Å", "energy_meV_per_magnetic_atom": 33}, {"order": "spins opposed in all of the Fe–Fe pairs at 3.13 Å, none at 4.57 Å and none at 4.71 Å", "energy_meV_per_magnetic_atom": 54}, {"order": "spins opposed in none of the Fe–Fe pairs at 3.13 Å, none at 4.57 Å and all at 4.71 Å", "energy_meV_per_magnetic_atom": 63}]}, "ground_state": {"method": "r²SCAN", "program": "dft", "energy_above_hull_meV_per_atom": 44}, "notes_on_the_results": {"notes": ["By their coarse meshes of k-points, the list's energies can be several meV off.", "The polarisation is averaged over about 0.1 eV, and is negative since it favours the minority spin.", "This is the lowest state found from 15 collinear starts. The list's distances and energies, per Fe, are from rougher runs with fewer k-points, on the structure relaxed from parallel spins. With the two compared states relaxed and with the full k-points, the best other state of short period (spins opposed in all of the pairs at 3.13 Å, none at 4.57 Å and none at 4.71 Å) lies 51 meV per Fe higher. An order that turns over less often, as with two layers up and two down, or unevenly, as with one spin in four, lies closer to parallel spins, at +33 meV per Fe in the rougher runs, but isn't counted as the best other state. The list leaves out further states, from +63 up."]}}